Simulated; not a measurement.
{"formula": "La6CoRh2", "space_group": "P2_1/c", "property": "Bader charges", "method": {"name": "r²SCAN, with Bader's analysis of the density", "program": "our DFT code", "known_error": "In our tests on over 100 crystals, our DFT code's and VASP's mean charges of an element differed by 0.01 e in the median, and by about 0.3 e at most, in perchlorates, where our DFT code's match a calculation with all the electrons."}, "notes": ["Sites are numbered by element in the order of the structure's list, and are given only where an element's atoms differ by 0.05 e or more.", "A Bader charge is not an oxidation state: in a salt it's usually smaller, and in an alloy it also counts how the atoms share the space.", "Our own script averages the atoms' charges, and gives any maximum of the density on a bond between two like atoms of a non-metal or metalloid to those atoms.", "Electrons between the atoms, as in an electride, count as an atom's unless the density has a maximum there.", "The remaining notes are on the crystal's structure and ground state.", "r²SCAN puts the magnetic metals Cr, Fe and Co too low in energy beside many of their compounds, so one that has been made can seem unstable, most of all where that element is among its competing phases."], "caution": "The crystal's structure or ground state is in some doubt; see the notes after the results.", "values": {"mean_charges_e": {"La": 0.88, "Co": -1.5, "Rh": -1.88}, "charges_of_unlike_sites_e": {"La1": 0.84, "La2": 0.89, "La3": 0.9}, "mean_basin_volumes_Å3": {"La": 30.0, "Co": 23.1, "Rh": 32.5}}, "structure": {"cell": {"a": 6.863, "b": 7.419, "c": 12.293, "beta": 121.16}, "sites": [["La", "4e", 0.0788, 0.065, 0.2454], ["La", "4e", 0.2617, 0.6875, 0.0832], ["La", "4e", 0.376, 0.1739, 0.0639], ["Co", "2a", 0, 0, 0], ["Rh", "4e", 0.3213, 0.1102, 0.7814]], "relaxed_in": "r²SCAN", "starting_structure": "a calculated one from the Alexandria database"}, "ground_state": {"method": "r²SCAN", "program": "our DFT code", "energy_above_hull_meV_per_atom": 54, "magnetic_order": "ferromagnetic", "kind_of_order_is_decided_in_this_method": false}, "notes_on_the_results": {"notes": ["The remaining notes are on the crystal's structure and ground state.", "The magnetic order is undecided, since the lowest states are too close to rank with confidence. DFT often gives a metal weak moments that the real one lacks, so this one's may not be real."]}, "run_times": {"this_property": ["Our DFT code, r²SCAN single point with Bader charges (18 atoms, 168 k-points, spin-polarised): 2.2 min on 32 vCPUs (AMD EPYC)."]}}